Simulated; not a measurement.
{"formula": "Pt2BiTe", "space_group": "P-6m2", "property": "electric field gradients and quadrupole couplings", "method": {"name": "r²SCAN", "program": "dft", "known_error": "These runs use's own PAW data, which differ from the ground state's."}, "notes": ["Spin–orbit coupling is left out, which can move the gradients at and beside Pt, Bi and Te. In our tests it moved some heavy elements' by next to nothing, and Bi's in Bi₂Se₃ by over half.", "We haven't compared a gradient at Pt with measurement, so the known error doesn't cover it."], "caution": "Some of these results are doubtful; see the notes after them.", "structure": {"cell": {"a": 4.324, "c": 5.555}, "sites": [["Pt", "2g", 0, 0, 0.2526], ["Bi", "1c", "1/3", "2/3", 0], ["Te", "1f", "2/3", "1/3", 0.5]], "relaxed_in": "r²SCAN", "starting_structure": "a guess, made by putting other elements into a structure that a learned potential had relaxed, and scaling its cell"}, "values": {"sites": {"Pt": {"Vzz_1e21_V_per_m2": -11.2, "asymmetry": 0.0}, "Bi": {"Vzz_1e21_V_per_m2": 13.8, "asymmetry": 0.0, "Vzz_axis": "along c", "isotope": "209Bi", "quadrupole_coupling_size_MHz": 141, "highest_NQR_line_MHz": 23.5}, "Te": {"Vzz_1e21_V_per_m2": -11.5, "asymmetry": 0.0}}}, "ground_state": {"method": "r²SCAN", "program": "dft", "energy_above_hull_meV_per_atom": 85, "magnetic_order": "none"}, "notes_on_the_results": {"notes": ["The gradients are for atoms at rest. Vzz is the tensor's principal value of largest size. A coupling is the size of eQVzz/h, for the isotope's tabulated quadrupole moment Q (Stone, IAEA, INDC(NDS)-0833, 2021, and for Bi arXiv:2503.19488).", "By Löwdin's projections in the DFT code, Bi's p orbital along the axis of Vzz holds 0.97 electrons, and the two across it 1.01 each on average. These counts move charge from anions to cations, so they compare only between sites with like neighbours, and to about 0.03 electron. In our tests an imbalance of under 0.2 electron followed the gradient poorly.", "The gradient at Pt is what is left of large parts that cancel.", "At Pt and Te, a coarser mesh of k-points may change the gradient by up to a quarter, or by 0.04 × 10²¹ V/m² where it is small."]}, "run_times": {"this_property": ["r²SCAN single point with electric field gradients (4 atoms, 13,520 k-points): 85 s on 4 vCPUs (Intel Xeon).", "r²SCAN single point with electric field gradients on a coarser k-mesh as a check (4 atoms, 5,415 k-points): 46 s on 4 vCPUs (Intel Xeon).", "r²SCAN single point (4 atoms, 2,700 k-points): 28 s on 4 vCPUs (AMD EPYC).", "Together these used 11 vCPU-minutes."]}}